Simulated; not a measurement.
{"formula": "Y2Cl3", "space_group": "C2/m", "property": "effective masses", "method": {"name": "r²SCAN+rVV10 without spin–orbit coupling or phonons, as the bare bands' conductivity masses, averaged over each edge's carriers at 300 K", "program": "The DFT code and BoltzTraP2 26.3.1", "known_error": "We have no test on bands as narrow as its holes', whose masses depend strongly on the functional, and whose real carriers often hop as small polarons, while in our tests the electrons' masses of 12 semiconductors were 8% off HSE06's."}, "notes": ["A carrier's mass is the harmonic mean over directions.", "The distance to the next band is the least at one k-point, among the states within 0.1 eV of the edge.", "Coordinates of k are in the reciprocal axes of the conventional cell."], "caution": "Some of these results are doubtful; see the notes after them.", "structure": {"cell": {"a": 15.031, "b": 3.829, "c": 10.038, "beta": 117.7}, "sites": [["Y", "4i", 0.0894, 0, 0.4481], ["Y", "4i", 0.3629, 0, 0.2067], ["Cl", "4i", 0.1581, 0, 0.0111], ["Cl", "4i", 0.2701, 0, 0.3824], ["Cl", "4i", 0.4508, 0, 0.7684]], "relaxed_in": "r²SCAN+rVV10", "starting_structure": "a calculated one from the Materials Project"}, "values": {"electron_mass_mₑ": 1.6, "electron_masses_by_direction_mₑ": {"along b": 0.97, "at 7° from c": 1.5, "at 7° from the normal to the bc plane": 5.4}, "electron_density_of_states_mass_mₑ": 2.9, "effective_density_of_conduction_states_at_300_K_per_cm3": 1.2e+20, "conduction_bottom_at": "near k = (1, 0.43, 0)", "distance_to_the_next_conduction_band_eV": 0.1, "hole_mass_mₑ": 3.7, "hole_masses_by_direction_mₑ": {"along a": 2.2, "along b": 3.2, "normal to the ab plane": 33}, "hole_density_of_states_mass_mₑ": 7.2, "effective_density_of_valence_states_at_300_K_per_cm3": 4.8e+20, "valence_top_at": "near k = (0, 0.3, 0)", "distance_to_the_next_valence_band_eV": 0.24}, "ground_state": {"method": "r²SCAN+rVV10", "program": "dft", "energy_above_hull_meV_per_atom": 0, "magnetic_order": "none"}, "notes_on_the_results": {"notes": ["HSE06 puts the valence top at zone-boundary point k = (1, 0, −0.5), so the holes' masses may differ from these.", "The remaining notes are on the crystal's structure and ground state.", "At its size, the gap in r²SCAN+rVV10 is typically 20 to 40% too narrow, by our tests, and can be under half the real one."]}, "run_times": {"this_property": ["r²SCAN+rVV10 single point with band energies, 5 runs (10 atoms, 96 k-points): from 10 s (bands at 64 k-points) to 14 s (bands at 320 k-points) on 16 vCPUs (AMD EPYC), summing to 60 s.", "r²SCAN+rVV10 single point with band energies (10 atoms, 96 k-points, bands at 2 k-points): 14 s on 4 vCPUs (AMD EPYC).", "BoltzTraP2, band interpolation and Boltzmann transport (10 atoms, 4 bands, 578 irreducible k-points): 6 s on 4 vCPUs (AMD EPYC).", "Together these used 17 vCPU-minutes."]}}